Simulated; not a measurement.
{"formula": "PtGaO2", "space_group": "R-3m", "property": "surface energy and work function", "of": {"face": "(0 0 0 1)", "terminations": ["O, with Ga at 1.02 Å beneath it as cut", "Pt, with O at 2.03 Å beneath it as cut"]}, "method": {"name": "r²SCAN on a slab", "program": "dft", "known_error": "In our r²SCAN tests, work functions were 0.2 eV too low on average and up to 0.7 (37 faces of 16 crystals), and five elements' mean surface energies within 21% of measurement; compounds' are untested."}, "notes": ["The surface stress is rough: in our test on one face of a metal, it went from 0.8 to 1.9 N/m with the mesh and the thickness.", "The cut breaks 13.6 Pt–O (2.03 Å) bonds per nm², for the two new faces together.", "The slab's two sides differ, so its energy and stress are their means, and any pair of numbers is in the order of the terminations.", "The slab is bare and stoichiometric. A learned potential (PET-OMat) chose its cut and starting positions, from which r²SCAN relaxed it, with its middle held. A reconstruction may have been missed, and no other thickness was tried.", "The values leave out spin–orbit coupling."], "caution": "Some of these results are doubtful; see the notes after them.", "values": {"mean_surface_energy_J_per_m2": 2.59, "work_function_eV": [8.71, 5.24], "mean_tensile_surface_stress_averaged_over_directions_N_per_m": 1.7, "outer_atoms_move_out_from_slab_middle_A": [{"O": -0.03}, {"Pt": 0.06}]}, "structure": {"cell": {"a": 2.912, "c": 18.305}, "sites": [["Pt", "3a", 0, 0, 0], ["Ga", "3b", 0, 0, 0.5], ["O", "6c", 0, 0, 0.1111]], "relaxed_in": "r²SCAN", "starting_structure": "a calculated one from the Alexandria database", "slab": {"atoms": 12, "thickness_A": 18.3, "surface_cell": {"a": 2.91, "b": 2.91, "gamma": 120.0}}}, "ground_state": {"method": "r²SCAN", "program": "dft", "energy_above_hull_meV_per_atom": 32, "magnetic_order": "none"}, "notes_on_the_results": {"notes": ["The final run, on a finer mesh than the relaxation's, leaves forces of up to 0.11 eV/Å, so the moves are rough."]}, "run_times": {"this_property": ["The learned potential PET-OMat, first guess at the structure, which DFT may not use (4 atoms): 8 s on 4 vCPUs (AMD EPYC).", "The learned potential PET-OMat, screening and relaxations of candidate slabs, 3 runs (at most 112 atoms): from 36 s (1 face) to 4.6 min (12 faces) on 16 vCPUs (AMD EPYC), summing to 6.2 min.", "r²SCAN relaxation in a fixed cell, 5 runs (cell with vacuum): from 13 s (12 atoms, 169 k-points, 4 steps) to 1.8 min (48 atoms, 42 k-points, 6 steps) on 16 vCPUs (Intel Xeon), summing to 4.9 min.", "r²SCAN single point, 5 runs: from 28 s (24 atoms, 171 k-points, cell with vacuum) to 2.2 min (48 atoms, 90 k-points, cell with vacuum) on 16 vCPUs, summing to 6.2 min.", "r²SCAN single point, 4 runs: from 35 s (12 atoms, 361 k-points, cell with vacuum) to 65 s (4 atoms, 4,617 k-points) on 4 vCPUs (Intel Xeon), summing to 3.3 min.", "Together these used 4.8 vCPU-hours.", "These runs were for 5 cuts of its faces together."]}}